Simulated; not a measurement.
{"formula": "Sb2S3", "space_group": "P-1", "property": "point defect", "of": {"defect": "interstitial Sb"}, "method": {"name": "r²SCAN+rVV10 supercell at one k-point, searched from several starting structures in PBEsol, corrected for its size, and set against HSE06's band edges", "program": "VASP 6.6.1, with our DFT code for the band edges and the permittivity, and pydefect 0.10.1 for the correction"}, "notes": ["Charges from +3 to −3 were calculated, in a supercell of 60 atoms whose images lie 10.9 Å apart. There, at one mean-value k-point, away from Γ, VASP relaxed 26 defect structures with PBEsol, and then, with r²SCAN+rVV10, the best at each charge that the defect held. A relaxation stops, often at its first step in the second functional, once it is predicted to gain under 4 meV more in the first or 8 meV in the second, and that gain is counted. One that runs out of steps may have up to 50 meV left. The size correction (after Kumagai and Oba) uses a static permittivity of 8.0 to 12.2 by axis.", "Each charge's spin was chosen at a k-point that splits degenerate levels, and in PBEsol unless another came close there, so a higher one may be the true one. Only its likeliest places were calculated, so a lower one may have been missed. Only the nearest neighbours are listed, so longer bonds may be left out.", "The remaining notes are on the crystal's structure and ground state.", "The gap in r²SCAN+rVV10 is typically 20 to 30% too narrow, by our tests."], "caution": "Some of these results are doubtful; see the notes after them.", "values": {"stable_charges": null, "transition_levels": null, "formation_energy_with_fermi_level_at_valence_band_top_eV": null, "formation_energy_with_fermi_level_in_mid_gap_eV": null}, "structure": {"cell": {"a": 6.211, "b": 8.804, "c": 10.501, "alpha": 100.19, "beta": 97.85, "gamma": 89.09}, "sites": [["Sb", "2i", 0.0624, 0.1378, 0.1507], ["Sb", "2i", 0.1632, 0.8184, 0.3454], ["Sb", "2i", 0.42, 0.6965, 0.6632], ["Sb", "2i", 0.3882, 0.3664, 0.8343], ["S", "2i", 0.0593, 0.0904, 0.3766], ["S", "2i", 0.0383, 0.27, 0.8752], ["S", "2i", 0.2321, 0.394, 0.2366], ["S", "2i", 0.2777, 0.4308, 0.6141], ["S", "2i", 0.3106, 0.7678, 0.8841], ["S", "2i", 0.4879, 0.892, 0.2608]], "relaxed_in": "r²SCAN+rVV10", "starting_structure": "a guess, made by putting other elements into another crystal's structure, and relaxing or resizing it with learned potentials"}, "ground_state": {"method": "r²SCAN+rVV10", "program": "our DFT code", "energy_above_hull_meV_per_atom": 39, "magnetic_order": "none"}, "notes_on_the_results": {"notes": ["The band edges are HSE06's, by our DFT code, 2.4 eV apart. Aligned by the mean electrostatic potential, HSE06's valence-band top lies 0.32 eV below r²SCAN+rVV10's, and its conduction-band bottom 0.18 eV above r²SCAN+rVV10's, whose gap is 1.94 eV with the supercell's settings. These values leave out spin–orbit coupling, which narrows the ground state's gap by 0.03 eV. Unless it is said below, a deep level stays put while those edges move, so its depth changes by that edge's shift.", "The defect's levels aren't settled, since at a charge of +3, −2 and −3 the whole cell rearranged. Started from the same rearrangement, the perfect supercell gains nothing that matters in PBEsol, so the rearrangement is the defect's own, and reaches too far for this cell.", "The study goes on without counting those runs of the defect, so none of the numbers below is settled. That leaves no calculated state at a charge of −2 and −3, though one there may be stable. It may lie far lower, so any formation energy below may be far too high, and any charge beyond those that were calculated is a guess. As the Fermi level rises through the gap, the defect's charge goes from +3 to +2, then +1, then −1. (+3/+2) lies 0.22 eV above the valence-band top and 2.22 eV below the conduction-band bottom. (+2/+1) lies 0.69 eV above the valence-band top and 1.75 eV below the conduction-band bottom. (+1/−1) lies 1.56 eV above the valence-band top and 0.88 eV below the conduction-band bottom. It takes more than one electron at once, but there the charge 0 lies 0.00 eV higher, so near that a negative U isn't shown.", "At a charge of +3, it has 4 S at 2.51 to 2.91 Å and 1 Sb at 3.03 Å. At a charge of +2, with one unpaired electron and 44% of the atoms' spin on one Sb, it has 2 S at 2.51 to 2.61 Å, and 2 S atoms have moved 0.8 Å off their sites. At a charge of +1, it has 4 S at 2.69 to 3.10 Å and 2 Sb at 3.05 to 3.19 Å. At a charge of −1, it has 1 S at 2.48 Å and 2 Sb at 2.87 to 2.96 Å, and one S atom has moved 1.4 Å away from it.", "Formation energy, not settled: 1.38 eV with the Fermi level in mid-gap (−0.75 eV at the valence-band top and 0.85 eV at the conduction-band bottom), under the conditions of growth that favour the defect most, with a chemical potential, counted from the element at 0 K, of −0.03 eV for Sb, in equilibrium with solid SbS (structure by analogy). Under the conditions that favour it least, it costs 0.44 eV more. Where the energy is below zero, the defect would form until it had moved the Fermi level.", "At a charge of −1 the defect can capture a hole from the valence-band top, which frees 1.56 eV. Its luminescence isn't settled, since its levels aren't, so these numbers are only for information. The atoms then move, by 9.1 amu^½ Å in mass-weighted distance, and give 0.57 eV to phonons, so the emission peaks at 0.99 eV. Of that relaxation, 0.07 eV is the correction for the cell's size, mostly for the ions' polarisation beyond it. The motion and its forces are only those within the cell. By the forces that set off that motion, the phonons' mean energy is 17 meV, and so the Huang–Rhys factor is 33. That makes the band 0.23 eV wide at half its height in the cold, and 0.41 eV at 300 K. The two states' parabolas cross 0.43 eV up, which is the classical barrier to capture without light. Any error in HSE06's gap passes into these energies. This capture is at the level (0/−1), 1.56 eV above the valence-band top and 0.88 eV below the conduction-band bottom. That isn't among the levels above, since the state at a charge of 0 misses being stable by 0.00 eV where it comes nearest. In that state, with one unpaired electron and 57% of the atoms' spin on one Sb, it has 1 S at 2.46 Å and 1 Sb at 2.90 Å, and 2 S atoms have moved 1.0 to 1.3 Å away from it.", "At a charge of +3, +1, −1, −2 and −3 at least one starting structure didn't settle, or rearranged the whole cell, and is left out. That near the valence-band top, and at so high a charge, (+3/+2) may not lie in the gap at all, given the error of the correction for the cell's size. The search stops at a charge of +3, though the defect has more electrons to lose. So a level may be missing, and the formation energy too high where the Fermi level is low.", "These further numbers aren't settled. States at a charge of +3, −2 and −3 aren't counted, since the whole cell rearranged. If they are counted, then by r²SCAN+rVV10's own states, at +3, +2, +1, 0, −1, −2 and −3, (+3/+1) lies 0.79 eV above the valence-band top, (−1/−3) lies 0.28 eV below the conduction-band bottom and the uncounted state at a charge of −2 misses being stable by 0.63 eV. A carrier in a wide orbital is counted from its band edge there, and moves with it from r²SCAN to HSE06. The energy of so spread an electron depends on the cell. At its one k-point, the perfect crystal's lowest empty level lies 0.20 eV above the conduction-band bottom.", "The remaining notes are on the crystal's structure and ground state.", "The crystal lies 39 meV per atom above another structure of this formula, one from the Materials Project in space group Pnma, whose strongest bonds, judged by their lengths, form chains."], "on_the_method": {"known_error": "This sort of defect wasn't checked systematically, but donors' levels deeper than 0.1 eV were 0.4 eV from measured ones on average, and anion vacancies' 0.6 eV; formation energies were 0.5 eV off for Schottky and Frenkel pairs, nearly all in halides, and a like calculation of neutral oxygen vacancies was 0.8 eV off."}}, "run_times": {"this_property": ["Our DFT code, r²SCAN single point (20 atoms, 24 k-points): 18 s on 4 vCPUs (AMD EPYC).", "Our DFT code, r²SCAN single point (20 atoms, 72 k-points): 14 s on 16 vCPUs (AMD EPYC).", "Our DFT code, r²SCAN single point with band energies, 3 runs (20 atoms, 24 k-points): from 9 s (bands at 15 k-points) to 14 s (bands at 45 k-points) on 16 vCPUs (AMD EPYC), summing to 36 s.", "Our DFT code, HSE06 single point with band energies (20 atoms, 24 k-points, bands at 4 k-points): 4.2 min on 32 vCPUs (AMD EPYC).", "Our DFT code, r²SCAN single point with band energies (20 atoms, 40 k-points, bands at 4 k-points): 11 s on 16 vCPUs (AMD EPYC).", "Our DFT code, r²SCAN DFPT Γ-point phonons, permittivity and Born charges with their ground state (20 atoms, 36 k-points, further k-points of its own for the field's response): 2.2 min on 16 vCPUs (AMD EPYC).", "pydefect, finite-size charge corrections, 32 runs: 2 to 4 s each on 4 vCPUs, summing to 84 s.", "Its runs, timed or not, include those on the perfect crystal, and any on an element, but not those behind its hull of competing phases."]}}